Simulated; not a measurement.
{"formula": "La3Cu3Sb4", "space_group": "I-43d", "property": "point defect", "of": {"defect": "Cu on La's site"}, "method": {"name": "r²SCAN supercell at one k-point, searched from several starting structures in PBEsol, corrected for its size, and set against HSE06's band edges", "program": "VASP 6.6.1, with our DFT code for the band edges and the permittivity, and pydefect 0.10.1 for the correction"}, "notes": ["Charges from 0 to −4 were calculated, in a supercell of 60 atoms whose images lie 9.9 Å apart. There, at one mean-value k-point, away from Γ, VASP relaxed 18 defect structures with PBEsol, and then, with r²SCAN, the best at each charge that the defect held. A relaxation stops, often at its first step in the second functional, once it is predicted to gain under 4 meV more in the first or 8 meV in the second, and that gain is counted. One that runs out of steps may have up to 50 meV left. The size correction (after Kumagai and Oba) uses a static permittivity of 25, from our DFT code's perturbation theory with r²SCAN. That functional gives this crystal a direct gap of only 0.43 eV, so the permittivity is a rough one, from a coarse k-mesh that avoids the points of high symmetry.", "Only the nearest neighbours are listed, so longer bonds may be left out."], "caution": "Some of these results are doubtful; see the notes after them.", "values": {"stable_charges": null, "transition_levels": null, "formation_energy_with_fermi_level_at_valence_band_top_eV": null, "formation_energy_with_fermi_level_in_mid_gap_eV": null}, "structure": {"cell": {"a": 9.888}, "sites": [["La", "12a", 0.375, 0, 0.25], ["Cu", "12b", 0.875, 0, 0.25], ["Sb", "16c", 0.0779, 0.0779, 0.0779]], "relaxed_in": "r²SCAN", "starting_structure": "a calculated one from the Materials Project"}, "ground_state": {"method": "r²SCAN", "program": "our DFT code", "energy_above_hull_meV_per_atom": 0, "magnetic_order": "none"}, "notes_on_the_results": {"notes": ["The band edges are HSE06's, by our DFT code, 0.5 eV apart. Aligned by the mean electrostatic potential, HSE06's valence-band top lies 0.15 eV below r²SCAN's, and its conduction-band bottom 0.02 eV below r²SCAN's, whose gap is 0.41 eV with the supercell's settings. These values leave out spin–orbit coupling, which narrows the ground state's gap by 0.10 eV. Unless it is said below, a deep level stays put while those edges move, so its depth changes by that edge's shift.", "The defect's levels aren't settled, since at a charge of −3 a run didn't finish or didn't settle.", "The study goes on without counting those runs of the defect, so none of the numbers below is settled. As the Fermi level rises through the gap, the defect's charge goes from 0 to −1, then −2. (0/−1) is shallow: no deeper state of its hole was found, and a hydrogen-like model with a calculated band mass of 1 free-electron masses binds it by roughly 0.022 eV. (−1/−2) is shallow: no deeper state of its hole was found, and a hydrogen-like model with a calculated band mass of 1 free-electron masses binds it by roughly 0.089 eV.", "At a charge of −2, it has 4 Sb at 2.50 to 3.47 Å and 3 Cu at 2.58 to 2.94 Å, where La had 4 Cu at 3.03 Å and 8 Sb at 3.36 to 3.48 Å (of which 1 Cu is now 4.41 Å away and 4 Sb are now 4.17 to 4.90 Å away), and lies 1.6 Å off the site.", "Formation energy, not settled: 2.06 eV with the Fermi level in mid-gap (2.49 eV at the valence-band top and 1.53 eV at the conduction-band bottom), under the conditions of growth that favour the defect most, with chemical potentials, counted from the elements at 0 K, of 0.00 eV for Cu and −2.85 eV for La, in equilibrium with elemental Cu and solid LaCuSb₂ from the Materials Project. Under the conditions that favour it least, it costs 0.10 eV more.", "At a charge of −3 at least one starting structure didn't settle, or rearranged the whole cell, and is left out. Where Cu has a partly filled d or f shell, its levels are less sure, since r²SCAN misplaces such a shell. Much of the conduction-band bottom lies on La, whose 4f levels r²SCAN misplaces, so the defect's levels are less sure than usual. No run was made at a positive charge, since the search stops where PBEsol shows no level of the defect's own for more holes, so such a state isn't ruled out.", "The remaining notes are on the crystal's structure and ground state.", "The ground state's band edges weren't searched for again with spin–orbit coupling, so its gap with that may be too wide.", "In r²SCAN, a gap as narrow as this crystal's is often half the real one, or less."], "on_the_method": {"known_error": "This sort of defect wasn't checked systematically, but donors' levels deeper than 0.1 eV were 0.4 eV from measured ones on average, and anion vacancies' 0.6 eV; formation energies were 0.5 eV off for Schottky and Frenkel pairs, nearly all in halides, and a like calculation of neutral oxygen vacancies was 0.8 eV off."}}, "run_times": {"this_property": ["Our DFT code, r²SCAN single point (20 atoms, 3×3×3 k-mesh): 12 s on 4 vCPUs (Intel Xeon 6975P-C).", "Our DFT code, HSE06 single point with band energies (20 atoms, 32 k-points, bands at 1 k-point): 5.2 min on 16 vCPUs (Intel Xeon).", "Our DFT code, r²SCAN single point with band energies (20 atoms, 4×4×4 k-mesh, bands at 4 k-points): 39 s on 4 vCPUs (Intel Xeon).", "Our DFT code, r²SCAN DFPT permittivity and Born charges with their ground state (20 atoms, 3×3×3 k-mesh): 15 min on 16 vCPUs (Intel Xeon).", "Our DFT code, r²SCAN DFPT Γ-point phonons with their ground state (20 atoms, 3×3×3 k-mesh): 24 min on 16 vCPUs (AMD EPYC).", "pydefect, finite-size charge corrections, 17 runs: 1 to 3 s each on 4 vCPUs (AMD EPYC), summing to 40 s.", "Its runs, timed or not, include those on the perfect crystal, and any on an element, but not those behind its hull of competing phases."]}}